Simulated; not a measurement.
{"formula": "BiTiSe2", "space_group": "P2/c", "property": "Bader charges", "method": {"name": "r²SCAN, with Bader's analysis of the density", "program": "our DFT code", "known_error": "In our tests on over 100 crystals, our DFT code's and VASP's mean charges of an element differed by 0.01 e in the median, and by about 0.3 e at most, in perchlorates, where our DFT code's match a calculation with all the electrons."}, "notes": ["A Bader charge is not an oxidation state: in a salt it's usually smaller, and in an alloy it also counts how the atoms share the space.", "Our own script averages the atoms' charges, and gives any maximum of the density on a bond between two like atoms of a non-metal or metalloid to those atoms.", "Electrons between the atoms, as in an electride, count as an atom's unless the density has a maximum there.", "The values leave out spin–orbit coupling."], "caution": "The crystal's structure or ground state is in some doubt; see the notes after the results.", "values": {"mean_charges_e": {"Bi": 0.34, "Ti": 1.63, "Se": -0.99}, "mean_basin_volumes_Å3": {"Bi": 33.4, "Ti": 9.9, "Se": 28.0}}, "structure": {"cell": {"a": 9.227, "b": 3.558, "c": 6.231, "beta": 103.81}, "sites": [["Bi", "2e", 0, 0.1648, 0.25], ["Ti", "2f", 0.5, 0.7477, 0.25], ["Se", "4g", 0.3303, 0.2444, 0.3576]], "relaxed_in": "r²SCAN", "starting_structure": "a calculated one from the Alexandria database"}, "ground_state": {"method": "r²SCAN", "program": "our DFT code", "energy_above_hull_meV_per_atom": 70, "magnetic_order": "antiferromagnetic", "kind_of_order_is_decided_in_this_method": false}, "notes_on_the_results": {"notes": ["The remaining notes are on the crystal's structure and ground state.", "The magnetic order is undecided, since the lowest states are too close to rank with confidence. DFT often gives a metal weak moments that the real one lacks, so this one's may not be real.", "In its magnetic order, a distortion strains the crystal by up to 0.5% and shifts atoms by up to 0.03 Å, which is averaged out in the structure that is given.", "The moments vanish in a run with spin–orbit coupling, so the magnetic order that is given may exist only without it."]}, "run_times": {"this_property": ["Our DFT code, r²SCAN single point with Bader charges (16 atoms, 216 k-points, spin-polarised): 2.0 min on 16 vCPUs (AMD EPYC)."]}}